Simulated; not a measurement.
{"formula": "RbTl2BSe3", "space_group": "P2_1/m", "property": "orbital make-up of the electronic states", "method": {"name": "r²SCAN+rVV10, with Löwdin's projections of the states", "program": "our DFT code", "known_error": "In our tests on 61 crystals, our DFT code and VASP agreed within 0.05 eV on a centre and 1 point on a share nine times in ten, but another choice of orbitals often changes a share by 10 to 60% of itself, and typically moves a centre by 0.1 eV, or by 0.3 for an early metal's d and 0.7 for a metal's p."}, "notes": ["Our DFT code projects the states on free atoms' orbitals, made orthogonal by Löwdin's method, and our own script averages over energy, so counts and shares are approximate.", "A shell's centre is the mean energy of the middle 80% of its filled states, over all its element's atoms, and its marks are the means around their 10% and 90% points. Its count includes its share of the bonds, so a formally empty shell has one too.", "Energies are from the valence-band top, and states are counted down to −17 eV. A shell may have gaps between its marks, so its centre is a mean and needn't be a level. Weight in a distant band can pull a mark far out, and the centre too.", "The shares of the highest filled and the lowest empty state are means over any states that are degenerate with them. Those within 0.3 eV can differ, since a flatter band nearby can outweigh that state.", "The rest of the states lies in shells that aren't named, such as most elements' outer s, or in no orbital, as between the atoms. Most metals' empty p shells aren't projected on, so their neighbours' counts and shares take in part of that weight.", "These states are calculated without spin–orbit coupling, which would split Rb 4p, Se 4p and Tl 6p.", "The remaining notes are on the crystal's structure and ground state.", "The gap in r²SCAN+rVV10 is typically 20 to 30% too narrow, by our tests.", "With spin–orbit coupling a gap in r²SCAN+rVV10 is usually too narrow, so it needn't be nearer the real one than the gap without."], "structure": {"cell": {"a": 5.662, "b": 10.118, "c": 6.98, "beta": 95.5}, "sites": [["Rb", "2e", 0.2175, 0.25, 0.0457], ["Tl", "4f", 0.2563, 0.5464, 0.6526], ["B", "2e", 0.6051, 0.25, 0.7292], ["Se", "2e", 0.3252, 0.25, 0.5388], ["Se", "4f", 0.2671, 0.5817, 0.1732]], "relaxed_in": "r²SCAN+rVV10", "starting_structure": "a calculated one, made by putting other elements into a structure from the Materials Project or the Crystallography Open Database and relaxing it with the learned potential PET-OMat"}, "values": {"filled_shells": {"Rb 4p": {"electrons_per_atom": 6.0, "centre_eV": -11.09, "lower_mark_eV": -11.3, "upper_mark_eV": -10.9}, "Tl 6s": {"electrons_per_atom": 1.8, "centre_eV": -4.76, "lower_mark_eV": -6.3, "upper_mark_eV": -1.2}, "Tl 6p": {"electrons_per_atom": 1.0, "centre_eV": null, "lower_mark_eV": null, "upper_mark_eV": -0.9}, "B 2p": {"electrons_per_atom": 2.3, "centre_eV": null, "lower_mark_eV": null, "upper_mark_eV": -2.3}, "Se 4p": {"electrons_per_atom": 4.5, "centre_eV": -2.25, "lower_mark_eV": -5.6, "upper_mark_eV": -0.6}}, "shares_within_0.3_eV_of_the_valence_band_top_percent": {"Se 4p": 83, "Tl 6s": 11, "Tl 6p": 4, "the rest": 2}, "shares_within_0.3_eV_of_the_conduction_band_bottom_percent": {"Tl 6p": 69, "Se 4p": 7, "B 2p": 5, "Tl 6s": 1, "the rest": 18}, "shares_of_the_highest_filled_state_percent": {"Se 4p": 73, "Tl 6s": 20, "Tl 6p": 5, "the rest": 1}, "shares_of_the_lowest_empty_state_percent": {"Tl 6p": 78, "Se 4p": 3, "B 2p": 1, "the rest": 19}}, "ground_state": {"method": "r²SCAN+rVV10", "program": "our DFT code", "energy_above_hull_meV_per_atom": 5, "magnetic_order": "none"}, "notes_on_the_results": {"notes": ["Part of Tl 6p lies far down, among the s bands, which pull its lower mark down to −12.5 eV, and can pull its centre too, which comes out at −3.53 eV, so neither is given as a value.", "Part of B 2p lies far down, among the s bands, which pull its lower mark down to −12.7 eV, and can pull its centre too, which comes out at −5.77 eV, so neither is given as a value.", "The highest energy at which Rb 4p holds most of the states is −10.86 eV, and the next band begins 4.10 eV above that."]}, "run_times": {"this_property": ["Our DFT code, r²SCAN+rVV10 single point with density of states (14 atoms, 60 k-points, 480-point k-mesh for the density of states): 70 s on 16 vCPUs (Intel Xeon)."]}}